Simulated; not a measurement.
{"formula": "CeNF", "space_group": "P4/nmm", "property": "spin–orbit splittings at the band edges", "method": {"name": "r²SCAN with spin–orbit coupling", "program": "dft", "known_error": "In our tests on 11 semiconductors with no atom heavier than tellurium, r²SCAN's split-off energies were typically 5% under the measured ones (in Carrier and Wei, arXiv:cond-mat/0403409), while its gaps are usually too narrow, and its spin splittings have had only one test against measurement (Sakano et al., arXiv:1205.3005)."}, "notes": ["The bands, and so the gap, were made self-consistent with spin–orbit coupling, with no atom moved.", "The crystal has an inversion, which with time reversal keeps every level twofold, so no band's spins are split.", "Coordinates of k are in the reciprocal axes of the conventional cell.", "The remaining notes are on the crystal's structure and ground state.", "The gap in r²SCAN is typically 20 to 30% too narrow, by our tests."], "structure": {"origin_choice": 2, "cell": {"a": 3.922, "c": 5.708}, "sites": [["Ce", "2c", 0.25, 0.25, 0.206], ["N", "2a", 0.75, 0.25, 0], ["F", "2b", 0.75, 0.25, 0.5]], "relaxed_in": "r²SCAN", "starting_structure": "a calculated one, made by putting other elements into a structure from the Materials Project or the Crystallography Open Database and relaxing it with the learned potential PET-OMat"}, "values": {"r²SCAN_gap_without_the_coupling_eV": 1.4, "r²SCAN_gap_with_the_coupling_eV": 1.3, "valence_top_at": "near k = (0.29, 0.29, 0.5)", "conduction_bottom_at": "near k = (0.38, 0.38, 0.5)", "valence_spin_splitting_meV": 0, "valence_spin_splitting_coefficient_α_eV_Å": 0, "conduction_spin_splitting_meV": 0, "conduction_spin_splitting_coefficient_α_eV_Å": 0}, "ground_state": {"method": "r²SCAN", "program": "dft", "energy_above_hull_meV_per_atom": 0, "magnetic_order": "none"}, "notes_on_the_results": {"notes": ["Without the coupling, neither edge is a threefold level that lies clear of the other bands, so no split-off energy is given."]}, "run_times": {"this_property": ["r²SCAN+SOC single point with band energies (6 atoms, 96 k-points, with a search for the band edges over many further k-points): 5 s on 16 vCPUs (AMD EPYC)."]}}